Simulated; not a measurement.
{"material": "amorphous Hf₉₃Al₇ oxide", "nominal_atomic_percent": {"Al": 2.36, "Hf": 31.37, "O": 66.27}, "how_its_cells_were_made": "The learned potential PET-MAD-S 1.6 cooled 6 melts of about 100 atoms (starting temperature 4300 to 4500 K) at 94 to 99 K/ps, with its pressure corrected to DFT's, to 45% of their starting temperature, and then to 300 K in a few ps. VASP, in r²SCAN+rVV10 without spin, then relaxed each glass's atoms and volume at 0 K. Springs kept the hot anions from pairing. So fast a quench leaves more disorder than a real glass has, and the composition may really crystallise or unmix.", "cell": "Number 1 of 6. One cell's values scatter about the glass's.", "atoms_in_the_cell": {"Al": 2, "Hf": 32, "O": 67}, "structure": {"method": "A learned potential's quench, last relaxed in r²SCAN+rVV10 by our DFT code.", "cubic_cell_side_angstrom": 10.756, "positions_angstrom": {"Al": [[2.73, 0.57, 2.33], [0.74, 5.7, 10.35]], "Hf": [[8.59, 7.72, 5.09], [0.87, 2.27, 0.15], [9.51, 0.69, 5.11], [4.28, 8.86, 2.46], [4.55, 1.27, 0.03], [4.73, 3.58, 4.89], [2.69, 8.34, 5.46], [6.58, 3.68, 8.26], [10.15, 3.82, 8.26], [6.51, 4.8, 2.33], [2.57, 6.0, 2.81], [7.85, 1.89, 10.71], [5.98, 6.68, 10.54], [8.34, 6.64, 8.34], [4.47, 9.48, 8.05], [3.56, 4.49, 10.4], [8.09, 4.11, 5.14], [6.7, 9.55, 10.58], [1.82, 9.06, 0.13], [8.35, 10.16, 7.81], [9.59, 4.23, 1.58], [3.44, 5.81, 7.83], [3.1, 0.81, 5.32], [0.45, 5.93, 5.52], [9.04, 7.68, 1.35], [9.87, 0.01, 1.65], [6.36, 1.24, 2.81], [5.56, 6.82, 5.47], [6.26, 10.26, 5.24], [0.59, 8.18, 8.08], [1.09, 0.61, 7.72], [0.99, 2.92, 4.49]], "O": [[9.86, 1.33, 0.04], [6.61, 8.33, 4.66], [10.17, 5.86, 8.75], [5.19, 4.99, 0.77], [6.38, 3.39, 6.25], [1.45, 9.43, 6.59], [1.07, 7.4, 9.92], [1.83, 6.81, 6.89], [6.52, 5.43, 4.42], [5.97, 8.31, 9.03], [0.92, 1.2, 5.73], [7.75, 3.78, 0.81], [6.33, 0.64, 0.83], [10.26, 6.06, 1.01], [10.69, 8.96, 1.02], [10.59, 4.01, 10.38], [0.27, 2.94, 2.06], [4.11, 4.79, 3.27], [8.45, 4.58, 7.21], [2.91, 2.95, 5.46], [6.4, 10.35, 7.24], [1.56, 7.22, 4.26], [4.96, 1.39, 4.87], [6.27, 3.13, 3.49], [9.28, 5.74, 5.05], [9.69, 0.71, 7.21], [0.46, 4.16, 6.47], [5.51, 8.31, 0.98], [8.49, 9.69, 5.74], [2.11, 5.2, 0.93], [8.47, 4.47, 3.13], [4.24, 9.78, 5.85], [7.92, 7.59, 10.26], [4.33, 1.59, 2.03], [2.0, 4.99, 9.1], [2.89, 10.01, 3.72], [7.27, 6.47, 1.62], [4.16, 6.39, 9.63], [3.48, 10.19, 1.05], [7.87, 0.1, 9.57], [3.07, 0.67, 7.44], [6.89, 5.46, 9.14], [5.64, 10.16, 3.22], [4.51, 4.15, 8.5], [2.7, 7.76, 1.65], [9.28, 8.52, 8.36], [9.21, 7.86, 3.28], [4.33, 5.25, 6.06], [10.23, 7.57, 6.34], [0.72, 2.25, 8.78], [8.29, 1.44, 2.0], [2.15, 1.67, 3.53], [1.28, 0.47, 1.15], [1.18, 4.83, 3.85], [7.53, 0.92, 4.53], [5.04, 10.55, 9.63], [7.27, 6.97, 6.67], [2.92, 8.93, 9.12], [5.94, 2.47, 9.85], [4.22, 7.6, 6.92], [8.41, 2.84, 8.94], [8.22, 9.57, 1.26], [10.35, 0.0, 3.54], [9.6, 2.72, 4.87], [2.92, 2.52, 10.58], [0.65, 9.98, 9.13], [4.13, 7.45, 4.01]]}}, "density": {"method": "The volume that VASP's r²SCAN+rVV10 gave after the learned potential's quench.", "known_error": "It was 4% from the measured density (root mean square) in 45 oxide glasses and dense films.", "g_per_cm3": 9.12}, "thermal_conductivity": {"method": "Calculated by the harmonic theory of Allen and Feldman, in r²SCAN+rVV10 without spin, by our plane-wave PAW DFT code. That relaxed the cell's atoms again at its volume, to 0.003 eV/Å, and found its force constants by perturbation theory, at 500 eV and Γ. They were interpolated to 4×4×4 wavevectors, with the long-ranged forces of the Born charges. A mode's diffusivity sums its couplings to the others by the heat flux, and we gave that sum's delta function a Gaussian's standard deviation of 1.1 meV, which is four spacings of the lower half of the modes. The modes have Bose–Einstein statistics, and the structure is frozen at every temperature. Anharmonicity, the long free paths of sound waves, any electrons' heat and a film's interfaces are left out.", "known_error": "It usually reads low, and it failed its check on films. For about 55 bulk oxide glasses at room temperature, it gave a median 0.8 of the measured value, and 0.65 to 1.1 for eight in ten. About a quarter of those were measured as diffusivities, which we multiplied by our own heat capacities. For 19 oxide and nitride films the median was 0.8 too, but that range was 0.5 to 1.6, and it predicted the changes between one laboratory's films no better than assuming none. In–Zn and In–Ga–Zn oxides read 0.45 to 0.75, and no oxide of Hf or Zr could be checked. Other temperatures are nearly unchecked, and the cold values can be much lower still, as Si₃N₄'s was at 100 K.", "cautions": ["Some of these results are doubtful; see the notes after them."], "at_300_k_w_per_m_k": 0.852, "along_x_y_and_z_at_300_k_w_per_m_k": [0.802, 0.873, 0.88], "by_temperature_w_per_m_k": {"100 K": 0.412, "150 K": 0.573, "200 K": 0.696, "250 K": 0.787, "300 K": 0.852, "400 K": 0.933, "500 K": 0.978, "600 K": 1.01}, "notes_on_the_results": {"cautions": ["In this cell, the Bragg reflections are near or over our limit for a glass, so there may be some crystalline order."]}}, "dielectric_response": {"method": "Perturbation theory in r²SCAN+rVV10 by our DFT code, on a shifted 2×2×2 mesh, with the ions' part from the harmonic modes at Γ. One soft mode can dominate that part in a cell.", "known_error": "These weren't themselves checked against measurements. In 356 oxide cells both constants were a median 2% above those of a method in VASP, whose static constant erred by about 25% against measured oxides. That one was 1.6 to 1.8 times too high for five of nine films with much La or Zr, and only 0.4 to 0.6 of the four highest measured constants, those of Nb₂O₅, SrTa₂O₆, LaLuO₃ and a bismuth borate.", "electronic_dielectric_constant": 4.28, "static_dielectric_constant": 19.6, "mean_born_charges_e": {"Al": 3.28, "Hf": 4.97, "O": -2.47}}, "run_times": ["r²SCAN+rVV10 relaxation, perturbation theory with a field and Allen–Feldman sums in our DFT code (101 atoms): 1,100 s on 16 vCPUs (AMD EPYC)."]}